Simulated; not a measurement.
{"formula": "Zr2PdZn", "space_group": "I4/mmm", "property": "Bader charges", "method": {"name": "r²SCAN, with Bader's analysis of the density", "program": "our DFT code", "known_error": "In our tests on over 100 crystals, our DFT code's and VASP's mean charges of an element differed by 0.01 e in the median, and by about 0.3 e at most, in perchlorates, where our DFT code's match a calculation with all the electrons."}, "notes": ["A Bader charge is not an oxidation state: in a salt it's usually smaller, and in an alloy it also counts how the atoms share the space.", "Our own script averages the atoms' charges, and gives any maximum of the density on a bond between two like atoms of a non-metal or metalloid to those atoms.", "Electrons between the atoms, as in an electride, count as an atom's unless the density has a maximum there."], "values": {"mean_charges_e": {"Zr": 1.14, "Pd": -1.49, "Zn": -0.8}, "mean_basin_volumes_Å3": {"Zr": 15.9, "Pd": 22.9, "Zn": 18.3}}, "structure": {"cell": {"a": 4.266, "c": 8.028}, "sites": [["Zr", "4d", 0, 0.5, 0.25], ["Pd", "2a", 0, 0, 0], ["Zn", "2b", 0, 0, 0.5]], "relaxed_in": "r²SCAN", "starting_structure": "a calculated one from the Open Quantum Materials Database"}, "ground_state": {"method": "r²SCAN", "program": "our DFT code", "energy_above_hull_meV_per_atom": 109, "magnetic_order": "none"}, "run_times": {"this_property": ["Our DFT code, r²SCAN single point with Bader charges (4 atoms, 3,456 k-points): 26 s on 4 vCPUs (Intel Xeon)."]}}